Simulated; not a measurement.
{"formula": "RbKLi2Te2", "space_group": "P4mm", "property": "refractive index and optical absorption", "method": {"name": "r²SCAN+rVV10 by independent particles, moved to HSE06's gap, without excitons, local fields, phonons or spin–orbit coupling", "program": "dft", "known_error": "In our tests on 54 crystals with direct gaps over 1.2 eV, it missed the refractive index measured below the gap by 3% on average, while Abbe numbers were about a quarter too high, and absorption near the edge was often only half the measured."}, "notes": ["If p, d or f levels of Te form a band edge, spin–orbit coupling mixes them, which can shrink the spread between polarisations.", "The onsets share the error of HSE06's gap. In our tests on 150 semiconductors to which it gave 1 to 4 eV, HSE06 missed the measured gap by 0.3 eV on average, and was up to about 1 eV too narrow in ionic ones.", "The remaining notes are on the crystal's structure and ground state.", "The gap in r²SCAN+rVV10 is typically 20 to 30% too narrow, by our tests.", "With spin–orbit coupling a gap in r²SCAN+rVV10 is usually too narrow, so it needn't be nearer the real one than the gap without."], "caution": "Some of these results are doubtful; see the notes after them.", "values": {"refractive_index_at_long_wavelengths": 2.1, "electronic_permittivity": 4.41, "refractive_index_at_589_nm": 2.22, "birefringence_at_long_wavelengths": 0.001, "birefringence_at_589_nm": 0.003, "abbe_number": 12, "onset_of_direct_absorption_at_1_per_μm_eV": 3.29, "onset_above_band_gap_eV": 0.07, "onset_of_direct_absorption_at_10_per_μm_eV": 3.83, "direct_absorption_at_589_nm_per_μm": 0, "efficiency_of_an_ideal_solar_cell_0.5_μm_thick_by_direct_absorption_percent": 2.2}, "structure": {"cell": {"a": 4.867, "c": 7.782}, "sites": [["Rb", "1a", 0, 0, 0], ["K", "1b", 0.5, 0.5, 0.3293], ["Li", "2c", 0.5, 0, 0.6598], ["Te", "1a", 0, 0, 0.4655], ["Te", "1b", 0.5, 0.5, 0.8525]], "relaxed_in": "r²SCAN+rVV10", "starting_structure": "a calculated one from the Open Quantum Materials Database"}, "ground_state": {"method": "r²SCAN+rVV10", "program": "dft", "energy_above_hull_meV_per_atom": 4, "magnetic_order": "none"}, "notes_on_the_results": {"notes": ["Every transition is moved up by 0.28 eV, which makes the least direct gap 3.24 eV, as in HSE06. The band gap in HSE06 is 3.22 eV, and without phonons nothing is absorbed between the two.", "The transition across r²SCAN+rVV10's least direct gap, at Γ, is allowed: its Kane energy 2|p|²/m is 5.07 eV, as a mean over polarisations (7.6 across c and 0.00 along c). That is summed over the 2 transitions within about 0.03 eV of the lowest.", "Some polarisation reaches 1 per μm at 3.27 eV, and at 3.48 eV all of them do, a spread of 0.21 eV. By axis, it is first reached at 3.27 eV across c and 3.48 eV along c.", "Up to 10 eV, the mean ε₂, smoothed by 0.1 eV, has peaks of 9.9 at 4.9 eV and 9.5 at 5.8 eV.", "Spin–orbit coupling, which is left out, narrows the least direct gap by 0.27 eV, and may move the onsets by as much."]}, "run_times": {"this_property": ["HSE06 single point with band energies (6 atoms, 75 k-points, bands at 1 k-point): 16 s on 16 vCPUs (Intel Xeon).", "r²SCAN+rVV10 single point with independent-particle optics (6 atoms, 96 k-points, 48-point k-mesh for the optics, 61 bands, k·p interpolation between the k-points): 20 s on 4 vCPUs (Intel Xeon).", "r²SCAN+rVV10 single point with independent-particle optics (6 atoms, 96 k-points, 1 k-point for the optics, 15 empty bands): 12 s on 4 vCPUs (Intel Xeon).", "Together these used 6.4 vCPU-minutes."]}}